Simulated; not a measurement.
{"film": "amorphous AlN", "guest": "Zr", "method": "Plane-wave PAW DFT in our DFT code, at Γ, in fixed periodic cells with one added atom of the guest. Many starts were proposed by a learned potential, and r²SCAN found every structure here, with a cutoff of 330 eV, coarse grids and a held total spin. Energies are single points at those structures, with a free spin and the program's search for lower electronic states, in r²SCAN, r²SCAN+rVV10 and PBEsol at 570 eV, and in HSE06 and DD-PBE0 at 510 eV. (The cutoffs are smooth, and the program's warnings quote their upper ends, 10% higher.) Another method may prefer another site, spin or path than r²SCAN's. DD-PBE0 is PBE0 with 1/ε∞ of exact exchange, here 0.23. A full shell with a wide gap was tested for a magnetic state only in r²SCAN. There is no spin–orbit coupling, and no thermal or zero-point term. A cell's highest filled and lowest empty Kohn–Sham levels are given where they lie at the guest, shifted for its images, which can put them outside the gap.", "cells": "The film is modelled by 6 periodic cells, with no surface, which were chosen from 12 for a low energy and a wide gap. First the learned potential PET-MAD-S 1.6 quenched them from the melt at a median rate of about 100 K/ps, with springs to keep hot anions from pairing. r²SCAN, in an earlier build of our DFT code, then aged each by keeping whichever of over 100 local disturbances lowered it, and r²SCAN+rVV10 relaxed it to zero stress. This record uses 3 of them.", "check_against_measurements": "We found no measured energy of solution or charge level to check these against. Ten ions' bonds in silica, two silicate glasses and As₂Se₃ were a mean of 3.7% from those in X-ray absorption, and mostly too long, which missed our mark of 3%. The measured ions have compensating charges nearby, which these lack, and six are in a glass of another composition.", "known_errors": "Cells scatter by a median 0.14 eV, and in 10 trials another seed's first search moved the stablest energy by a mean of 0.15 eV (each about 6% of a typical one), and at worst by 0.65 eV. In cells four times as large, 9 energies at charge +1 moved by a mean of 0.02 eV (about 1%), 16 at +2 by 0.10 eV (2%), and 10 at higher charges by 0.25 eV (5%), and at worst by 0.53 eV. About a tenth of charged sites have a potential that is centred away from the guest, and can be further off. VASP's r²SCAN, at the same structures, differed from 21 energies of solution by a mean of 0.04 eV (1.5%). A search twice as hard found a site over 0.1 eV lower for 16 of 81 charges, and ended that much higher for 3. Real films have rarer and deeper sites, and other defects, than a few small cells do, and their density may differ.", "film_alone": {"atoms_in_a_cell": {"Al": 54, "N": 54}, "density_g_per_cm3": 3.11, "r²SCAN_permittivity_at_Γ_as_a_median_of_three_cells": {"static": 9.71, "optical": 4.26}, "gap_at_Γ_eV": {"r²SCAN": 2.81, "r²SCAN+rVV10": 2.77, "PBEsol": 2.27, "HSE06": 3.54, "DD-PBE0": 4.12}}, "definitions": "An energy of solution is that of moving one atom from its own crystal (hcp Zr, relaxed in each semilocal method on a dense mesh), or from the vacuum, to the lowest site found in a cell. Any electrons go to or from the middle of that method's gap. A real contact sets another Fermi level, and each eV higher adds the charge × 1 eV, so a negative energy needn't mean that the metal dissolves. A charge is the whole cell's, and needn't be the guest's oxidation state. Its images are corrected by Kumagai and Oba's scheme. Charges from 0 to +4 were tried. A learned potential relaxed over 100 starts in a cell, in its voids and its bonds, and at each charge r²SCAN relaxed the lowest few and some others. The guest replaces no atom, so a slow reaction with the film could end lower. A charge has values only if r²SCAN leaves no loose electron, hole or spin in the film in at least half of the cells, though the film's own bonds may take up or give a pair of electrons. A level under 0 or over the gap lies in a band. Two of the film's atoms count as bonded up to 0.33 Å over their covalent radii's sum, unless both are Si, Ge, B or P and they share two or more N, O or C neighbours. A bond is listed as broken or made only if their distance also changes by over 0.5 Å, and a metal's contacts with metals, Si or Ge aren't listed.", "stablest_charge_at_mid-gap": {"r²SCAN": "+2", "r²SCAN+rVV10": "+2", "PBEsol": "+2", "HSE06": "+2", "DD-PBE0": "+2"}, "its_mean_energy_of_solution_eV": {"from_its_crystal": {"r²SCAN": 0.54, "r²SCAN+rVV10": 0.35, "PBEsol": 0.12}, "from_the_free_atom": {"r²SCAN": -5.12, "r²SCAN+rVV10": -5.6, "PBEsol": -6.67, "HSE06": -5.75, "DD-PBE0": -5.76}}, "references'_moments_μB": {"the_free_atom": 4.0}, "mean_charge_levels_over_the_valence_edge_eV": {"r²SCAN": {"+4/+3": 1.05, "+3/+2": 1.21, "+2/+1": 1.82, "+1/0": 2.12}, "r²SCAN+rVV10": {"+4/+3": 1.05, "+3/+2": 1.19, "+2/+1": 1.81, "+1/0": 2.08}, "PBEsol": {"+4/+2": 0.9, "+2/+1": 1.64, "+1/0": 1.72}, "HSE06": {"+4/+3": 1.69, "+3/+2": 1.77, "+2/+1": 2.44, "+1/0": 2.65}, "DD-PBE0": {"+4/+3": 1.98, "+3/+2": 2.04, "+2/+1": 2.73, "+1/0": 2.93}}, "methods_agree_on": {"the_stablest_charge": true, "the_sign_from_its_crystal": true, "the_sign_from_the_free_atom": true}, "by_charge": {"0": {"mean_from_its_crystal_eV": {"r²SCAN": 1.66, "r²SCAN+rVV10": 1.48, "PBEsol": 1.21}, "mean_from_the_free_atom_eV": {"r²SCAN": -4.0, "r²SCAN+rVV10": -4.48, "PBEsol": -5.58, "HSE06": -4.21, "DD-PBE0": -4.23}, "r²SCAN_lowest_sites": {"cell 1": {"from_its_crystal_eV": 2.01, "film's_bonds_changed": {"broken": {"Al–N": 8}, "made": {"Al–N": 6}}, "neighbours_Å": "N 2.12, N 2.24, N 2.25, N 2.33, Al 2.65, N 2.76", "guest's_Bader_charge_e": 1.89, "cell's_moment_μB": 0.0, "guest's_Hirshfeld_moment_μB": 0.07, "highest_filled_level": {"over_the_film's_valence_edge_eV": 2.27, "share_on_the_guest": 0.2}, "atoms_within_3.6_Å_of_the_guest_xyz": "N 1.47 -0.74 1.33; N -1.99 -0.56 0.86; N 1.63 -0.53 -1.45; N -0.96 0.68 -2.01; Al -1.85 1.38 1.31; N 1.22 2.24 1.05; Al -1.44 -1.10 -2.14; Al 2.72 -1.04 -0.07; Al 2.31 0.92 1.61; Al 0.98 -2.07 -2.17; Al 0.75 -1.58 2.77; Al -1.67 2.32 -1.61; Al 1.29 3.19 -0.50; Al -2.10 -1.37 2.49"}, "cell 2": {"from_its_crystal_eV": 0.8, "film's_bonds_changed": {"broken": {"Al–N": 7}, "made": {"Al–N": 4}}, "neighbours_Å": "N 2.10, N 2.10, N 2.10, N 2.22, N 2.34", "guest's_Bader_charge_e": 2.41, "cell's_moment_μB": 0, "atoms_within_3.6_Å_of_the_guest_xyz": "N -1.58 -0.84 1.09; N -0.80 1.65 -1.02; N 1.86 -0.91 -0.37; N 0.89 1.07 1.74; N -1.22 -1.50 -1.32; Al -2.83 -0.97 -0.31; Al 1.86 -2.27 0.98; N 2.24 2.12 -0.56; Al 0.53 2.99 -0.82; Al -2.06 0.36 2.37; N 0.79 -1.89 2.43; Al -1.00 -2.46 1.82; Al -2.39 2.16 -0.02; Al -0.21 2.56 2.00; Al 0.74 -0.13 3.19; N -1.95 2.07 1.78; Al 1.94 -1.99 -1.96; Al 2.55 1.90 1.39; Al 2.77 0.78 -1.95; Al -1.32 1.61 -2.80; Al -1.14 -1.21 -3.07"}, "cell 3": {"from_its_crystal_eV": 2.19, "film's_bonds_changed": {"broken": {"Al–N": 4}}, "neighbours_Å": "N 2.01, N 2.03, N 2.13, N 2.35, N 2.43", "cell's_moment_μB": 0, "lowest_empty_level": {"over_the_film's_valence_edge_eV": 2.48, "share_on_the_guest": 0.36}, "atoms_within_3.6_Å_of_the_guest_xyz": "N 1.39 0.28 -1.43; N -0.76 1.63 0.94; N 1.48 -0.85 1.28; N -1.40 -1.04 1.57; N -1.92 -0.68 -1.33; Al 0.18 -2.15 1.68; Al -1.97 -1.98 0.09; Al -2.09 0.66 1.91; Al 2.87 0.84 -0.29; Al 0.72 2.17 2.01; Al -0.83 2.93 -0.37; Al 1.92 -1.36 -2.08; N -0.42 -3.14 0.29; N 2.21 2.19 0.86; Al 1.10 1.63 -2.75; Al -0.94 -0.37 -3.31; Al -3.26 0.90 -1.00; N 0.70 3.10 -1.55; Al 1.55 -0.64 3.13; N 2.31 -2.61 -0.81"}}}, "+1": {"mean_from_its_crystal_eV": {"r²SCAN": 0.95, "r²SCAN+rVV10": 0.78, "PBEsol": 0.63}, "mean_from_the_free_atom_eV": {"r²SCAN": -4.71, "r²SCAN+rVV10": -5.18, "PBEsol": -6.16, "HSE06": -5.09, "DD-PBE0": -5.09}, "r²SCAN_lowest_sites": {"cell 1": {"from_its_crystal_eV": 0.97, "charge_correction_in_that_eV": 0.22, "film's_bonds_changed": {"broken": {"Al–N": 8}, "made": {"Al–N": 6}}, "neighbours_Å": "N 2.11, N 2.20, N 2.24, N 2.29, N 2.64", "guest's_Bader_charge_e": 2.05, "cell's_moment_μB": 1.0, "guest's_Hirshfeld_moment_μB": 0.36, "highest_filled_level": {"over_the_film's_valence_edge_eV": 1.42, "share_on_the_guest": 0.27}, "atoms_within_3.6_Å_of_the_guest_xyz": "N 1.44 -0.73 1.35; N 1.61 -0.52 -1.41; N -1.98 -0.52 0.91; N -0.97 0.69 -1.96; N 1.02 2.17 1.09; Al -1.95 1.35 1.38; Al -1.46 -1.08 -2.12; Al 2.71 -1.03 -0.02; Al 2.26 0.93 1.65; Al 0.97 -2.06 -2.13; Al 0.73 -1.57 2.80; Al -1.69 2.35 -1.59; Al 1.25 3.19 -0.45; Al -2.11 -1.36 2.54"}, "cell 2": {"from_its_crystal_eV": 0.56, "charge_correction_in_that_eV": 0.18, "film's_bonds_changed": {"broken": {"Al–N": 8}, "made": {"Al–N": 6}}, "neighbours_Å": "N 2.04, N 2.23, N 2.26, N 2.43, N 2.47, N 2.54", "guest's_Bader_charge_e": 2.07, "cell's_moment_μB": 1.0, "guest's_Hirshfeld_moment_μB": 0.44, "highest_filled_level": {"over_the_film's_valence_edge_eV": 1.92, "share_on_the_guest": 0.39}, "atoms_within_3.6_Å_of_the_guest_xyz": "N -1.18 1.19 1.17; N -0.73 0.48 -2.05; N -1.53 -1.63 0.31; N 1.83 1.09 -1.18; N 1.80 0.60 1.59; N 1.26 -1.77 -1.32; Al 1.93 2.01 0.37; Al -0.20 -1.14 -2.62; Al 0.61 1.74 -2.39; Al 1.83 -1.12 2.25; Al 2.84 -0.51 -1.27; Al -0.90 -2.24 2.04; Al -3.17 -0.69 0.17; Al 1.12 -3.14 0.06; Al -1.35 0.55 3.00; N 0.89 -2.63 1.86; Al -2.58 2.20 0.48; Al -0.48 2.82 1.96; Al -2.36 1.18 -2.44"}, "cell 3": {"from_its_crystal_eV": 1.33, "charge_correction_in_that_eV": 0.26, "film's_bonds_changed": {"broken": {"Al–N": 4}, "made": {"Al–N": 2}}, "neighbours_Å": "N 2.04, N 2.07, N 2.12, N 2.44, Al 2.54", "guest's_Bader_charge_e": 1.9, "cell's_moment_μB": 1.0, "guest's_Hirshfeld_moment_μB": 0.3, "highest_filled_level": {"over_the_film's_valence_edge_eV": 1.43, "share_on_the_guest": 0.23}, "lowest_empty_level": {"over_the_film's_valence_edge_eV": 2.32, "share_on_the_guest": 0.38}, "atoms_within_3.6_Å_of_the_guest_xyz": "N -0.82 0.00 1.87; N 1.13 1.68 -0.43; N 0.96 -1.81 -0.54; N -1.70 -0.86 -1.53; Al -1.95 1.00 -1.28; Al -0.45 2.75 -0.21; Al -0.37 -2.25 -1.81; Al -2.37 1.14 1.59; Al 2.64 -1.23 -1.03; Al 2.69 1.45 0.61; Al 0.50 0.56 3.08; Al 0.98 2.32 -2.23; Al -1.95 -1.35 2.50; N -3.37 0.85 0.01; Al -3.33 -0.94 -0.42; Al 1.34 -3.16 0.74; N -2.71 -2.03 0.92; N 2.18 1.42 2.44"}}}, "+2": {"mean_from_its_crystal_eV": {"r²SCAN": 0.54, "r²SCAN+rVV10": 0.35, "PBEsol": 0.12}, "mean_from_the_free_atom_eV": {"r²SCAN": -5.12, "r²SCAN+rVV10": -5.6, "PBEsol": -6.67, "HSE06": -5.75, "DD-PBE0": -5.76}, "r²SCAN_lowest_sites": {"cell 1": {"from_its_crystal_eV": 0.73, "charge_correction_in_that_eV": 0.8, "film's_bonds_changed": {"broken": {"Al–N": 8}, "made": {"Al–N": 6}}, "neighbours_Å": "N 2.10, N 2.10, N 2.25, N 2.25, N 2.50", "guest's_Bader_charge_e": 2.25, "cell's_moment_μB": 0, "atoms_within_3.6_Å_of_the_guest_xyz": "N 1.37 -0.72 1.42; N 1.56 -0.51 -1.31; N -1.97 -0.39 1.00; N -1.00 0.75 -1.87; N 0.70 2.10 1.17; Al -1.52 -1.03 -2.07; Al 2.68 -1.01 0.10; Al 2.14 0.96 1.74; Al -2.03 1.43 1.54; Al 0.92 -2.04 -2.06; Al -1.75 2.40 -1.52; Al 0.66 -1.52 2.90; Al 1.12 3.22 -0.35; Al 2.44 0.70 -2.45"}, "cell 2": {"from_its_crystal_eV": -0.18, "charge_correction_in_that_eV": 0.71, "film's_bonds_changed": {"broken": {"Al–N": 8}, "made": {"Al–N": 6}}, "neighbours_Å": "N 2.05, N 2.16, N 2.16, N 2.46, N 2.48, N 2.50", "guest's_Bader_charge_e": 2.38, "cell's_moment_μB": 0, "atoms_within_3.6_Å_of_the_guest_xyz": "N -1.13 1.26 1.15; N -1.50 -1.52 0.31; N -0.71 0.57 -1.96; N 1.83 1.17 -1.15; N 1.27 -1.67 -1.32; N 1.79 0.68 1.60; Al -0.19 -1.05 -2.62; Al 1.93 2.09 0.39; Al 0.63 1.84 -2.37; N 0.89 -2.37 1.77; Al -0.91 -2.17 2.09; Al 2.86 -0.41 -1.26; Al 1.92 -0.99 2.31; Al -3.17 -0.56 0.19; Al 1.15 -3.05 0.04; Al -1.35 0.65 3.02; Al -2.56 2.29 0.49; Al -1.61 -3.03 -0.83; Al -0.46 2.92 1.97; Al -2.35 1.27 -2.41"}, "cell 3": {"from_its_crystal_eV": 1.09, "charge_correction_in_that_eV": 0.9, "film's_bonds_changed": {"broken": {"Al–N": 4}, "made": {"Al–N": 2}}, "neighbours_Å": "N 2.01, N 2.07, N 2.08, N 2.32, Al 2.60", "cell's_moment_μB": 0, "lowest_empty_level": {"over_the_film's_valence_edge_eV": 1.73, "share_on_the_guest": 0.31}, "atoms_within_3.6_Å_of_the_guest_xyz": "N -0.79 0.12 1.84; N 0.98 -1.75 -0.54; N 1.12 1.69 -0.44; N -1.62 -0.71 -1.51; Al -1.98 1.12 -1.26; Al -0.38 2.82 -0.29; Al -0.34 -2.19 -1.84; Al 2.67 -1.16 -1.04; Al -2.43 1.17 1.64; Al 2.71 1.52 0.60; Al 0.53 0.65 3.08; Al -1.90 -1.28 2.52; N -2.66 -1.94 0.91; Al -3.32 -0.84 -0.40; Al 1.03 2.39 -2.27; Al 1.38 -3.11 0.74; N -3.36 0.96 0.03; N 2.20 1.49 2.42"}}}, "+3": {"mean_from_its_crystal_eV": {"r²SCAN": 0.74, "r²SCAN+rVV10": 0.55, "PBEsol": 0.43}, "mean_from_the_free_atom_eV": {"r²SCAN": -4.93, "r²SCAN+rVV10": -5.41, "PBEsol": -6.36, "HSE06": -5.75, "DD-PBE0": -5.74}, "r²SCAN_lowest_sites": {"cell 1": {"from_its_crystal_eV": 0.03, "charge_correction_in_that_eV": 1.24, "film's_bonds_changed": {"broken": {"Al–N": 7}, "made": {"Al–N": 6}}, "neighbours_Å": "N 2.10, N 2.15, N 2.17, N 2.31, N 2.93", "guest's_Bader_charge_e": 1.99, "cell's_moment_μB": 1.0, "guest's_Hirshfeld_moment_μB": 0.42, "atoms_within_3.6_Å_of_the_guest_xyz": "N 0.30 2.04 -0.38; N 1.32 0.16 1.69; N 0.75 -1.80 -0.97; N -2.23 0.45 -0.34; Al -0.18 0.12 2.72; Al 0.94 -0.86 -2.61; Al -0.43 1.92 -2.15; N -0.67 0.15 -2.85; N -1.31 1.48 2.28; Al -2.66 0.13 1.45; N 2.25 0.39 -2.07; Al -0.77 2.83 1.03; Al -2.36 -0.43 -2.04; Al -0.62 -3.04 -0.81; Al 2.01 2.39 -1.30; Al 2.58 1.60 1.53; Al 2.37 -2.52 -0.25; Al 3.49 0.09 -0.69"}, "cell 2": {"from_its_crystal_eV": 0.49, "charge_correction_in_that_eV": 1.58, "film's_bonds_changed": {"broken": {"Al–N": 6}, "made": {"Al–N": 4}}, "neighbours_Å": "N 2.09, N 2.10, N 2.12, N 2.23, N 2.29", "guest's_Bader_charge_e": 2.43, "cell's_moment_μB": 1.0, "guest's_Hirshfeld_moment_μB": 0.01, "atoms_within_3.6_Å_of_the_guest_xyz": "N -1.53 -0.85 1.13; N -0.78 1.67 -1.00; N 1.90 -0.90 -0.26; N 0.87 1.04 1.78; N -1.19 -1.47 -1.29; Al -2.78 -0.97 -0.28; Al 1.96 -2.13 1.13; Al 0.53 3.00 -0.81; Al -2.00 0.35 2.41; N 2.25 2.18 -0.53; Al -2.33 2.20 -0.02; Al -0.94 -2.46 1.89; Al -0.21 2.55 2.05; N 0.85 -1.94 2.54; Al 1.97 -1.92 -1.89; Al 0.76 -0.14 3.26; N -1.96 2.07 1.80; Al 2.44 1.90 1.35; Al -1.09 -1.15 -3.04; Al -1.29 1.65 -2.79; Al 2.84 0.84 -1.94"}, "cell 3": {"from_its_crystal_eV": 1.7, "charge_correction_in_that_eV": 1.62, "film's_bonds_changed": {"broken": {"Al–N": 4}, "made": {"Al–N": 3}}, "neighbours_Å": "N 1.95, N 2.12, N 2.24, N 2.36, Al 2.79", "guest's_Bader_charge_e": 1.96, "cell's_moment_μB": 1.0, "guest's_Hirshfeld_moment_μB": 0.42, "highest_filled_level": {"over_the_film's_valence_edge_eV": -0.45, "share_on_the_guest": 0.31}, "lowest_empty_level": {"over_the_film's_valence_edge_eV": 1.19, "share_on_the_guest": 0.29}, "atoms_within_3.6_Å_of_the_guest_xyz": "N 0.69 -0.20 -1.81; N 0.62 -1.60 1.25; N 0.43 1.98 0.95; N -2.16 0.78 0.53; Al -1.69 -2.22 -0.12; Al -1.10 1.45 2.22; Al 2.53 -1.23 1.32; Al 1.92 -1.57 -1.98; Al 0.44 1.22 -2.91; Al 2.46 1.78 0.99; Al -0.35 -1.65 2.88; Al 0.16 3.36 -0.35; N 3.07 -1.38 -0.45; N -1.60 -0.16 3.06; Al 0.69 -3.38 0.36; N -0.22 2.77 -2.09; N -2.01 -2.07 -2.03; Al -3.05 -0.43 1.75; Al -3.45 0.58 -0.82"}}}, "+4": {"mean_from_its_crystal_eV": {"r²SCAN": 1.09, "r²SCAN+rVV10": 0.88, "PBEsol": 0.58}, "mean_from_the_free_atom_eV": {"r²SCAN": -4.57, "r²SCAN+rVV10": -5.07, "PBEsol": -6.21, "HSE06": -5.67, "DD-PBE0": -5.67}, "r²SCAN_lowest_sites": {"cell 1": {"from_its_crystal_eV": 0.85, "charge_correction_in_that_eV": 2.36, "film's_bonds_changed": {"broken": {"Al–N": 7}, "made": {"Al–N": 6}}, "neighbours_Å": "N 2.04, N 2.14, N 2.17, N 2.24, N 2.88, N 2.98, N 3.00", "guest's_Bader_charge_e": 2.35, "cell's_moment_μB": 0, "lowest_empty_level": {"over_the_film's_valence_edge_eV": 1.04, "share_on_the_guest": 0.41}, "atoms_within_3.6_Å_of_the_guest_xyz": "N 0.29 1.98 -0.37; N 1.24 0.03 1.74; N 0.71 -1.84 -0.91; N -2.20 0.34 -0.27; N -0.69 0.08 -2.79; Al -0.44 1.87 -2.15; Al 0.91 -0.96 -2.57; Al -0.11 0.18 2.91; N -1.31 1.37 2.30; N 2.20 0.31 -2.02; Al -0.79 2.77 1.06; Al -2.73 0.09 1.51; Al -2.37 -0.52 -1.99; Al -0.65 -3.11 -0.77; Al 2.01 2.33 -1.28; Al 2.56 1.51 1.57; Al 2.35 -2.59 -0.21; Al 3.47 0.01 -0.65"}, "cell 2": {"from_its_crystal_eV": 0.65, "charge_correction_in_that_eV": 2.6, "film's_bonds_changed": {"broken": {"Al–N": 7}, "made": {"Al–N": 6}}, "neighbours_Å": "N 2.08, N 2.12, N 2.14, N 2.22, N 2.31, N 3.01", "guest's_Bader_charge_e": 2.45, "cell's_moment_μB": 0, "atoms_within_3.6_Å_of_the_guest_xyz": "N -1.56 -0.81 1.11; N -0.82 1.67 -1.01; N 1.85 -1.02 -0.31; N 0.85 1.06 1.75; N -1.24 -1.45 -1.31; Al -2.81 -0.96 -0.29; N 2.14 2.03 -0.57; Al 0.48 3.00 -0.82; Al -2.03 0.39 2.40; Al 1.95 -2.34 1.02; Al -1.00 -2.43 1.86; N 0.85 -1.96 2.42; Al -2.38 2.19 -0.04; Al -0.23 2.57 2.03; Al 0.75 -0.14 3.20; Al 2.42 1.94 1.30; Al 1.94 -1.94 -1.97; N -1.98 2.10 1.77; Al 2.77 0.66 -1.95; Al -1.16 -1.14 -3.06; Al -1.31 1.66 -2.80"}, "cell 3": {"from_its_crystal_eV": 1.78, "charge_correction_in_that_eV": 2.42, "film's_bonds_changed": {"broken": {"Al–N": 6}, "made": {"Al–N": 5}}, "neighbours_Å": "N 2.08, N 2.10, N 2.11, N 2.24, N 2.52, Al 2.91, N 2.91", "guest's_Bader_charge_e": 2.33, "cell's_moment_μB": 0, "atoms_within_3.6_Å_of_the_guest_xyz": "N 1.79 -0.41 -0.96; N 0.35 -1.41 1.52; N -0.85 -1.49 -1.23; N -0.17 1.44 1.71; N -1.38 1.94 -0.83; Al 0.67 -1.08 -2.36; Al 0.51 0.03 2.72; Al -0.27 2.80 0.47; Al -1.33 -2.05 1.54; Al -2.80 0.80 -0.06; N -2.56 -0.59 1.25; N 0.16 0.49 -3.26; Al 3.05 1.03 -1.12; Al 1.27 -2.98 1.16; Al -2.46 -1.30 -2.12; Al -0.97 1.94 -2.80"}}}}, "doubts": ["Some of these results are doubtful; see the notes after them."], "notes_on_the_results": {"doubts": ["At charge 0 in cell 1, the film ends 0.13 eV lower in r²SCAN once the guest is taken out again, and that gain isn't counted.", "At charge 0 in cell 2, in PBEsol, an electron lies in the film, away from the guest.", "At charge +1 in cell 1, the film ends 0.13 eV lower in r²SCAN once the guest is taken out again, and that gain isn't counted.", "At charge +2 in cell 1, the film ends 0.13 eV lower in r²SCAN once the guest is taken out again, and that gain isn't counted.", "At charge +3 in cell 2, in r²SCAN, r²SCAN+rVV10, PBEsol, HSE06 and DD-PBE0, much of the spin lies in the film, away from the guest."]}, "run_times": ["the guest's starting places, by geometry alone, 3 runs: 6 to 8 s each on 4 vCPUs (AMD EPYC 9755).", "relaxations with a learned potential, and not DFT, 30 runs (109 atoms): 3 to 22 s each on one shared H100.", "relaxations at each charge, in r²SCAN at the searches' cutoff, in our DFT code, 3 runs (109 atoms): 114 to 149 s each on one H100.", "single points in r²SCAN, then r²SCAN+rVV10, then PBEsol, with the search for lower states, in our DFT code, 18 runs (108 to 109 atoms): 38 to 538 s each on 8 vCPUs (AMD EPYC, AMD EPYC 9755).", "single points in HSE06, then DD-PBE0, with the search for lower states, in our DFT code, 3 runs (108 atoms): 12 to 17 s each on one H200.", "relaxations at each charge, in r²SCAN at the searches' cutoff, in our DFT code, 3 runs (109 atoms): 535 to 957 s each on 4 vCPUs (AMD EPYC 9755).", "single points in HSE06, then DD-PBE0, with the search for lower states, in our DFT code, 15 runs (109 atoms): 14 to 33 s each on one H100.", "relaxations of the film with the guest taken out, in r²SCAN at the searches' cutoff, in our DFT code, 3 runs (108 atoms): 555 to 737 s each on 4 vCPUs (AMD EPYC 9755).", "single points in r²SCAN, with the search for lower states, in our DFT code, 3 runs (108 atoms): 75 to 210 s each on 8 vCPUs (AMD EPYC 9755).", "the free atom in r²SCAN, in our DFT code (1 atoms): 1,480 s on 8 vCPUs (AMD EPYC 9755).", "the free atom in r²SCAN+rVV10, in our DFT code (1 atoms): 1,393 s on 8 vCPUs (AMD EPYC 9755).", "the free atom in PBEsol, in our DFT code (1 atoms): 1,204 s on 8 vCPUs (AMD EPYC 9755).", "the free atom in HSE06, in our DFT code (1 atoms): 2,988 s on 8 vCPUs (AMD EPYC 9755).", "the free atom in DD-PBE0, in our DFT code (1 atoms): 1,494 s on 8 vCPUs (AMD EPYC 9755).", "the guest's own crystal, relaxed in r²SCAN, in our DFT code (2 atoms): 22 s on 8 vCPUs (AMD EPYC 9755).", "the guest's own crystal, relaxed in r²SCAN+rVV10, in our DFT code (2 atoms): 23 s on 8 vCPUs (AMD EPYC 9755).", "the guest's own crystal, relaxed in PBEsol, in our DFT code (2 atoms): 19 s on 8 vCPUs (AMD EPYC 9755)."]}